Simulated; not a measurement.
{"formula": "CuScSnS3", "space_group": "P2_1/m", "property": "band gap", "method": {"name": "HSE06, without phonons or spin–orbit coupling, but for the values that name the coupling", "program": "dft", "known_error": "In our tests on 80 compounds of Cu or Ag, HSE06 missed the measured gap by 0.35 eV on average, and was usually too narrow."}, "notes": ["HSE06's band edges were sought on its k-mesh, at points where the ground state's bands lie at or near their edges, and where its own levels pointed to a narrower gap. So a place that symmetry doesn't fix is usually taken from those bands, and is only rough.", "The change that spin–orbit coupling makes to the gap is from HSE06 made self-consistent with it.", "Coordinates of k are in the reciprocal axes of the conventional cell."], "caution": "The crystal's structure or ground state is in some doubt; see the notes after the results.", "structure": {"cell": {"a": 7.917, "b": 3.778, "c": 8.392, "beta": 104.85}, "sites": [["Cu", "2e", 0.085, 0.25, 0.0871], ["Sc", "2e", 0.6774, 0.25, 0.6667], ["Sn", "2e", 0.2023, 0.25, 0.7315], ["S", "2e", 0.1109, 0.25, 0.3688], ["S", "2e", 0.5574, 0.25, 0.3434], ["S", "2e", 0.7715, 0.25, 0.9791]], "relaxed_in": "r²SCAN", "starting_structure": "a calculated one from the Open Quantum Materials Database"}, "values": {"band_gap_eV": 1.79, "gap_type": "indirect", "valence_top_at": "zone-boundary point k = (0.5, 0, −0.5)", "conduction_bottom_at": "near k = (0.01, 0, 0.22)", "least_direct_gap_eV": 1.83, "least_direct_gap_at": "near k = (0.02, 0, −0.21)", "band_gap_with_spin_orbit_eV": 1.78, "least_direct_gap_with_spin_orbit_eV": 1.83}, "ground_state": {"method": "r²SCAN", "program": "dft", "energy_above_hull_meV_per_atom": 62, "band_gap_eV": 1.04, "band_gap_with_spin_orbit_eV": 1.03, "magnetic_order": "none"}, "notes_on_the_results": {"notes": ["The remaining notes are on the crystal's structure and ground state.", "The crystal's relaxation moved far from the starting structure."]}, "run_times": {"this_property": ["HSE06 single point with band energies, 2 runs (12 atoms): 12 s (18 k-points, bands at 4 k-points) and 32 s (72 k-points, bands at 7 k-points) on 16 vCPUs (Intel Xeon).", "HSE06+SOC single point with band energies (12 atoms, 18 k-points, bands at 4 k-points): 4.1 min on 16 vCPUs (Intel Xeon).", "Together these used 77 vCPU-minutes."]}}